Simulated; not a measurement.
{"formula": "Ru4CuGa5", "space_group": "P4/mmm", "property": "Bader charges", "method": {"name": "r²SCAN, with Bader's analysis of the density", "program": "our DFT code", "known_error": "In our tests on over 100 crystals, our DFT code's and VASP's mean charges of an element differed by 0.01 e in the median, and by about 0.3 e at most, in perchlorates, where our DFT code's match a calculation with all the electrons."}, "notes": ["Sites are numbered by element in the order of the structure's list, and are given only where an element's atoms differ by 0.05 e or more.", "A Bader charge is not an oxidation state: in a salt it's usually smaller, and in an alloy it also counts how the atoms share the space.", "Our own script averages the atoms' charges, and gives any maximum of the density on a bond between two like atoms of a non-metal or metalloid to those atoms.", "Electrons between the atoms, as in an electride, count as an atom's unless the density has a maximum there."], "caution": "The crystal's structure or ground state is in some doubt; see the notes after the results.", "values": {"mean_charges_e": {"Ru": -0.6, "Cu": -0.13, "Ga": 0.5}, "charges_of_unlike_sites_e": {"Ru1": -0.63, "Ru2": -0.56, "Ga1": 0.57, "Ga2": 0.42, "Ga3": 0.56}, "mean_basin_volumes_Å3": {"Ru": 16.3, "Cu": 12.5, "Ga": 11.3}}, "structure": {"cell": {"a": 3.041, "c": 14.535}, "sites": [["Ru", "2g", 0, 0, 0.1923], ["Ru", "2g", 0, 0, 0.3983], ["Cu", "1a", 0, 0, 0], ["Ga", "1d", 0.5, 0.5, 0.5], ["Ga", "2h", 0.5, 0.5, 0.1004], ["Ga", "2h", 0.5, 0.5, 0.2975]], "relaxed_in": "r²SCAN", "starting_structure": "a calculated one from the Alexandria database"}, "ground_state": {"method": "r²SCAN", "program": "our DFT code", "energy_above_hull_meV_per_atom": 49, "magnetic_order": "ferromagnetic", "kind_of_order_is_decided_in_this_method": false}, "notes_on_the_results": {"notes": ["The remaining notes are on the crystal's structure and ground state.", "The magnetic order is undecided, since the lowest states are too close to rank with confidence. DFT often gives a metal weak moments that the real one lacks, so this one's may not be real."]}, "run_times": {"this_property": ["Our DFT code, r²SCAN single point with Bader charges (10 atoms, 676 k-points, spin-polarised): 2.4 min on 4 vCPUs (AMD EPYC)."]}}